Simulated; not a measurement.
{"formula": "Ca2Ag3InAl4", "space_group": "P-4m2", "property": "orbital make-up of the electronic states", "method": {"name": "r²SCAN, with Löwdin's projections of the states", "program": "our DFT code", "known_error": "In our tests on 61 crystals, our DFT code and VASP agreed within 0.05 eV on a centre and 1 point on a share nine times in ten, but another choice of orbitals often changes a share by 10 to 60% of itself, and typically moves a centre by 0.1 eV, or by 0.3 for an early metal's d and 0.7 for a metal's p."}, "notes": ["Our DFT code projects the states on free atoms' orbitals, made orthogonal by Löwdin's method, and our own script averages over energy, so counts and shares are approximate.", "A shell's centre is the mean energy of the middle 80% of its filled states, over all its element's atoms, and its marks are the means around their 10% and 90% points. Its count includes its share of the bonds, so a formally empty shell has one too.", "Energies are from the Fermi level, and states are counted down to −12 eV, or −17 for In 5s, In 5p and Al 3p. A shell may have gaps between its marks, so its centre is a mean and needn't be a level. Weight in a distant band can pull a mark far out, and the centre too.", "Densities of states are of both spins, and are converged to about 5%, except beside narrow peaks and in dips. Those at the Fermi level are averaged over about 0.1 eV, so beside a steep edge they take in its tail.", "The rest of the states lies in shells that aren't named, such as most elements' outer s, or in no orbital, as between the atoms. Most metals' empty p shells aren't projected on, so their neighbours' counts and shares take in part of that weight.", "The empty d shell of Ca is projected on for the shares, and not for the counts.", "The d shell of Ca is wide enough to take in part of the neighbours' states, so its weight at the Fermi level can be too high.", "These states are calculated without spin–orbit coupling, which would split In 5p."], "structure": {"cell": {"a": 4.327, "c": 11.37}, "sites": [["Ca", "2g", 0, 0.5, 0.2566], ["Ag", "1a", 0, 0, 0], ["Ag", "2g", 0, 0.5, 0.6316], ["In", "1b", 0.5, 0.5, 0], ["Al", "1c", 0.5, 0.5, 0.5], ["Al", "1d", 0, 0, 0.5], ["Al", "2g", 0, 0.5, 0.8537]], "relaxed_in": "r²SCAN", "starting_structure": "a calculated one from the Alexandria database"}, "values": {"filled_shells": {"Ag 4d": {"electrons_per_atom": 9.7, "centre_eV": -5.59, "lower_mark_eV": -6.3, "upper_mark_eV": -4.6}, "In 5s": {"electrons_per_atom": 1.1, "centre_eV": -6.28, "lower_mark_eV": -8.7, "upper_mark_eV": -2.1}, "In 5p": {"electrons_per_atom": 2.5, "centre_eV": -3.22, "lower_mark_eV": -6.8, "upper_mark_eV": -0.7}, "Al 3p": {"electrons_per_atom": 2.6, "centre_eV": -2.6, "lower_mark_eV": -6.5, "upper_mark_eV": -0.4}}, "states_at_the_fermi_level_per_eV_per_atom": 0.43, "mean_states_per_eV_per_atom_in_ranges_from_the_fermi_level": {"−1.5 to 0 eV": 0.44, "−0.3 to 0 eV": 0.44, "0 to 0.3 eV": 0.39, "0 to 1.5 eV": 0.3}, "shares_at_the_fermi_level_percent": {"Al 3p": 52, "Ca 3d": 20, "In 5p": 7, "Ag 4d": 5, "In 5s": 1, "the rest": 16}, "states_at_the_fermi_level_per_eV_per_atom_of_its_element": {"Ca 3d": 0.43, "Ag 4d": 0.07, "In 5s": 0.027, "In 5p": 0.31, "Al 3p": 0.55}}, "ground_state": {"method": "r²SCAN", "program": "our DFT code", "energy_above_hull_meV_per_atom": 81, "magnetic_order": "none"}, "notes_on_the_results": {"notes": ["Within 1.5 eV of the Fermi level the density of states, per eV and atom and averaged over about 0.1 eV, is highest (0.50) at −0.85 eV. It stays above half of that from −2.43 to +1.28 eV, which reaches beyond those 1.5 eV. Within 1.5 eV of the Fermi level it is lowest (0.18) at the upper end of that range."]}, "run_times": {"this_property": ["Our DFT code, r²SCAN single point with density of states, 2 runs (10 atoms, 192 k-points, 1,350-point k-mesh for the density of states): 22 to 23 s each on 16 vCPUs (AMD EPYC).", "Of these, the runs added for the analysis of the shells (methods run: r²SCAN) used 5.9 vCPU-minutes.", "Of these, the runs added for the analysis of the Fermi level (methods run: r²SCAN) used 6.1 vCPU-minutes.", "A calculation may also rest on runs that weren't added for it."]}}